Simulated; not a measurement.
{"formula": "Y6Ni2Te", "space_group": "Immm", "property": "orbital make-up of the electronic states", "method": {"name": "r²SCAN, with Löwdin's projections of the states", "program": "our DFT code", "known_error": "In our tests on 61 crystals, our DFT code and VASP agreed within 0.05 eV on a centre and 1 point on a share nine times in ten, but another choice of orbitals often changes a share by 10 to 60% of itself, and typically moves a centre by 0.1 eV, or by 0.3 for an early metal's d and 0.7 for a metal's p."}, "notes": ["Our DFT code projects the states on free atoms' orbitals, made orthogonal by Löwdin's method, and our own script averages over energy, so counts and shares are approximate.", "A shell's centre is the mean energy of the middle 80% of its filled states, over all its element's atoms, and its marks are the means around their 10% and 90% points. Its count includes its share of the bonds, so a formally empty shell has one too.", "Energies are from the Fermi level, and states are counted down to −12 eV, or −17 for Y 4d, Te 5s and Te 5p. A shell may have gaps between its marks, so its centre is a mean and needn't be a level. Weight in a distant band can pull a mark far out, and the centre too.", "Densities of states are of both spins, and are converged to about 5%, except beside narrow peaks and in dips. Those at the Fermi level are averaged over about 0.1 eV, so beside a steep edge they take in its tail.", "The rest of the states lies in shells that aren't named, such as most elements' outer s, or in no orbital, as between the atoms. Most metals' empty p shells aren't projected on, so their neighbours' counts and shares take in part of that weight.", "The d shell of Y is wide enough to take in part of the neighbours' states, so its weight in the filled states and at the Fermi level can be too high.", "These states are calculated without spin–orbit coupling, which would split Te 5p."], "structure": {"cell": {"a": 9.303, "b": 9.902, "c": 10.25}, "sites": [["Y", "8l", 0, 0.291, 0.217], ["Y", "8m", 0.1886, 0, 0.1732], ["Y", "8n", 0.3018, 0.3218, 0], ["Ni", "4g", 0, 0.1359, 0], ["Ni", "4i", 0, 0, 0.3746], ["Te", "2b", 0, 0.5, 0.5], ["Te", "2d", 0.5, 0, 0.5]], "relaxed_in": "r²SCAN", "starting_structure": "a calculated one from the Alexandria database"}, "values": {"filled_shells": {"Y 4d": {"electrons_per_atom": 2.1, "centre_eV": -1.61, "lower_mark_eV": -4.1, "upper_mark_eV": -0.3}, "Ni 3d": {"electrons_per_atom": 8.8, "centre_eV": -2.08, "lower_mark_eV": -2.6, "upper_mark_eV": -1.2}, "Te 5s": {"electrons_per_atom": 1.7, "centre_eV": -12.72, "lower_mark_eV": -12.8, "upper_mark_eV": -11.2}, "Te 5p": {"electrons_per_atom": 4.4, "centre_eV": -4.6, "lower_mark_eV": -5.3, "upper_mark_eV": -2.8}}, "states_at_the_fermi_level_per_eV_per_atom": 0.78, "mean_states_per_eV_per_atom_in_ranges_from_the_fermi_level": {"−1.5 to 0 eV": 0.81, "−0.3 to 0 eV": 0.77, "0 to 0.3 eV": 0.94, "0 to 1.5 eV": 1.22}, "shares_at_the_fermi_level_percent": {"Y 4d": 73, "Ni 3d": 8, "Te 5p": 2, "the rest": 17}, "states_at_the_fermi_level_per_eV_per_atom_of_its_element": {"Y 4d": 0.86, "Ni 3d": 0.28, "Te 5s": 0.023, "Te 5p": 0.12}}, "ground_state": {"method": "r²SCAN", "program": "our DFT code", "energy_above_hull_meV_per_atom": 99, "magnetic_order": "none"}, "notes_on_the_results": {"notes": ["Within 1.5 eV of the Fermi level the density of states, per eV and atom and averaged over about 0.1 eV, is highest (1.76) at +0.90 eV. Within 1.5 eV of the Fermi level it is lowest (0.55) at −0.90 eV."]}, "run_times": {"this_property": ["Our DFT code, r²SCAN single point with density of states (18 atoms, 6×6×6 k-mesh, 10×10×10 k-mesh for the density of states): 3.0 min on 16 vCPUs (Intel Xeon)."]}}